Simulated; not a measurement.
{"formula": "CaPt2SnSi", "space_group": "P4/nmm", "property": "Bader charges", "method": {"name": "r²SCAN, with Bader's analysis of the density", "program": "our DFT code", "known_error": "In our tests on over 100 crystals, our DFT code's and VASP's mean charges of an element differed by 0.01 e in the median, and by about 0.3 e at most, in perchlorates, where our DFT code's match a calculation with all the electrons."}, "notes": ["Sites are numbered by element in the order of the structure's list, and are given only where an element's atoms differ by 0.05 e or more.", "A Bader charge is not an oxidation state: in a salt it's usually smaller, and in an alloy it also counts how the atoms share the space.", "Our own script averages the atoms' charges, and gives any maximum of the density on a bond between two like atoms of a non-metal or metalloid to those atoms.", "Electrons between the atoms, as in an electride, count as an atom's unless the density has a maximum there.", "The values leave out spin–orbit coupling."], "structure": {"origin_choice": 2, "cell": {"a": 4.329, "c": 10.432}, "sites": [["Ca", "2c", 0.25, 0.25, 0.2336], ["Pt", "2a", 0.75, 0.25, 0], ["Pt", "2c", 0.25, 0.25, 0.6626], ["Sn", "2b", 0.75, 0.25, 0.5], ["Si", "2c", 0.25, 0.25, 0.8862]], "relaxed_in": "r²SCAN", "starting_structure": "a calculated one from the Open Quantum Materials Database"}, "values": {"mean_charges_e": {"Ca": 1.46, "Pt": -1.49, "Sn": 0.42, "Si": 1.1}, "charges_of_unlike_sites_e": {"Pt1": -1.32, "Pt2": -1.66}, "mean_basin_volumes_Å3": {"Ca": 13.5, "Pt": 25.9, "Sn": 20.6, "Si": 11.8}}, "ground_state": {"method": "r²SCAN", "program": "our DFT code", "energy_above_hull_meV_per_atom": 0, "magnetic_order": "none"}, "run_times": {"this_property": ["Our DFT code, r²SCAN single point with Bader charges (10 atoms, 432 k-points): 21 s on 4 vCPUs (AMD EPYC)."]}}